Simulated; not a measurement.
{"formula": "MnN", "space_group": "P-1", "property": "altermagnetism and spin splitting", "method": {"name": "r²SCAN", "program": "dft", "known_error": "Its classing of a given order agreed with a second analysis for all 137 antiferromagnets in our tests, so it is as sure as the calculated order and structure."}, "notes": ["These values belong to the calculated collinear order, which may well not be the real one, and another order would have others.", "The remaining notes are on the crystal's structure and ground state.", "r²SCAN can choose the wrong magnetic order, or give one to a crystal that really has none."], "caution": "The crystal's structure or ground state is in some doubt; see the notes after the results.", "structure": {"cell": {"a": 3.914, "b": 5.124, "c": 5.234, "alpha": 85.98, "beta": 68.38, "gamma": 68.37}, "sites": [["Mn", "2i", 0.1248, 0.2082, 0.044], ["Mn", "2i", 0.3137, 0.5757, 0.3141], ["N", "2i", 0.1818, 0.4438, 0.691], ["N", "2i", 0.3627, 0.7981, 0.9773]], "relaxed_in": "r²SCAN", "starting_structure": "a calculated one from the Alexandria database"}, "values": {"is_altermagnet": false, "largest_spin_moment_within_a_sphere_μB": 3.04, "best_other_order_less_best_altermagnet_meV_per_magnetic_atom": -49}, "measured": ["Measured on MnN (θ, tetragonally distorted rocksalt, I4/mmm): ordered moment 3.3 μB (for Mn, 298 K, neutron powder diffraction)."], "ground_state": {"method": "r²SCAN", "program": "dft", "energy_above_hull_meV_per_atom": 68, "magnetic_order": "antiferromagnetic"}, "notes_on_the_results": {"notes": ["In the calculated order, spins are opposed in all of the Mn2–Mn2 pairs at 2.75 Å and in all of the Mn1–Mn1 pairs at 2.78 Å. An element's sites are numbered as they come in the structure. The real crystal's pattern can be another.", "It isn't an altermagnet, since a translation takes one spin's atoms to the other's, which makes the two spins' bands the same at every k-point. Of the orders that were searched, the best altermagnet lies 49 meV per Mn higher. That compares the best order of each sort on the structure and k-points of the search's rougher runs, and so leaves out what each gains by relaxing.", "The remaining notes are on the crystal's structure and ground state.", "The crystal's relaxation began in space group I4/m with 8 atoms in the primitive cell, and didn't keep that symmetry.", "The crystal lies 68 meV per atom above another structure of this formula, one from the Materials Project in space group Fm-3m.", "Without a U, the gap in r²SCAN of a compound with moments on an open d shell can be several times too narrow."]}}